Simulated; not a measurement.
{"formula": "Rb7O2BrCl2", "space_group": "Imm2", "property": "band gap", "method": {"name": "HSE06, without phonons or spin–orbit coupling, but for the values that name the coupling", "program": "dft", "known_error": "In our tests on 150 semiconductors to which it gave 1 to 4 eV, HSE06 missed the measured gap by 0.3 eV on average, and was up to about 1 eV too narrow in ionic ones."}, "notes": ["Coordinates of k are in the reciprocal axes of the conventional cell."], "values": {"band_gap_eV": 2.03, "gap_type": "indirect", "valence_top_at": "zone-boundary point k = (0.5, 0.5, 0)", "conduction_bottom_at": "Γ", "least_direct_gap_eV": 2.15, "least_direct_gap_at": "Γ", "band_gap_with_spin_orbit_eV": 2.03}, "structure": {"cell": {"a": 4.736, "b": 25.782, "c": 6.647}, "sites": [["Rb", "2a", 0, 0, 0], ["Rb", "4d", 0, 0.0896, 0.4619], ["Rb", "4d", 0, 0.2087, 0.1315], ["Rb", "4d", 0, 0.3803, 0.3972], ["O", "4d", 0, 0.1045, 0.0837], ["Br", "2b", 0, 0.5, 0.1073], ["Cl", "4d", 0, 0.2065, 0.632]], "relaxed_in": "r²SCAN+rVV10", "starting_structure": "a calculated one from the Alexandria database"}, "ground_state": {"method": "r²SCAN+rVV10", "program": "dft", "energy_above_hull_meV_per_atom": 78, "band_gap_eV": 1.13, "magnetic_order": "none"}, "notes_on_the_results": {"notes": ["Spin–orbit coupling doesn't change the gap in r²SCAN on this structure, and so is taken not to change HSE06's."]}, "run_times": {"this_property": ["HSE06 single point with band energies (12 atoms, 48 k-points, bands at 3 k-points): 71 s on 16 vCPUs (Intel Xeon).", "r²SCAN single point, 2 runs (12 atoms): 14 s (25 k-points) and 29 s (96 k-points) on 4 vCPUs (Intel Xeon).", "r²SCAN single point with band energies (12 atoms, 25 k-points, bands at 59 k-points): 16 s on 16 vCPUs (Intel Xeon).", "r²SCAN single point with band energies, 2 runs (12 atoms, 25 k-points): 23 s (bands at 26 k-points) and 23 s (bands at 17 k-points) on 4 vCPUs (Intel Xeon).", "r²SCAN+SOC single point with band energies (12 atoms, 25 k-points, with a search for the band edges over many further k-points): 44 s on 16 vCPUs (Intel Xeon).", "Together these used 41 vCPU-minutes.", "Of these, the runs added for a study of the band edges with spin–orbit coupling (methods run: r²SCAN, r²SCAN+SOC) used 22 vCPU-minutes.", "A calculation may also rest on runs that weren't added for it."]}}